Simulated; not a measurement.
{"film": "amorphous In–Ga–Zn oxide (In:Ga:Zn = 2:1:1)", "defect": "one added H", "method": "Plane-wave PAW DFT in VASP 6.6.1, with the potentials In_d, Ga_d_GW, Zn, O and H, at 450 eV, in a periodic amorphous cell of about 72 metal atoms, made self-consistent at the one k-point (¼, ¼, ¼). Each run begins with a rough one in PBEsol, which in a charged cell gives a BRMIX warning, as it starts from neutral atoms. Every run is a single point at a structure that r²SCAN relaxed in our DFT code, in a cell that a learned potential had quenched. A defect's structure is a minimum from a search about one site. It needn't be the lowest there, nor its charge the stable one. The cell has one defect for about 100 O, and a uniform background cancels any charge. Its O are matched to the perfect film's by the least movement, which also names any vacant site, and a distance from the defect is from the nearest of that site and its H. r²SCAN and LAK are meta-GGAs, and HSE06 is a screened hybrid. A quadrupole coupling, as NMR sees it, is C_Q = eQV_zz/h, where V_zz is the largest principal value in size of the electric field gradient at the nucleus, with the atoms at rest and no spin. η is that tensor's asymmetry, from 0 to 1, and near 1 the sign of C_Q means little. Q is 2.85783 for ²H, −25.58 for ¹⁷O, 772 for ¹¹⁵In, 107 for ⁷¹Ga and 122 for ⁶⁷Zn, in mb (Pyykkö, Mol. Phys. 116, 1328, 2018), the last good to 8%. The cores are frozen, so their polarisation is left out. The atoms described are any H, any hydroxyl's O, the nearest metal to any H on metal and, where electrons are trapped, the nearby metal or pair of metals whose spheres gain most s electrons in r²SCAN. Beside an H, those must also match the metals that hold the electrons in our DFT code. If that leaves no O or no metal, the most changed one is added, which is that within 4 Å whose 1s level the defect moves most, up or down. In, Ga and Zn count as bonded to O within 2.65, 2.35 and 2.5 Å, and to H within 2.45, 2.2 and 2.25, and H to O within 1.3.", "film's_making": "The film is modelled by 8 cubic, periodic and stoichiometric cells of 171 atoms, with no surface and no hydrogen of their own. A learned potential cooled each from a melt, at 10 K/ps from 1,900 to 700 K, at no pressure. r²SCAN relaxed the cells to zero pressure, though a cube keeps a shear stress of about 1 GPa, and aged them: it put a vacancy (neutral, and +2) or a proton at each O, or a hydride beside each metal atom, relaxed, undid that and relaxed again, and kept any form that was over 0.04 eV lower with no O–O or metal–metal bond. A wider search can still find lower ones. A sputtered or ALD film isn't made so, and its structure may differ.", "known_errors": "Against PySCF's r²SCAN with all electrons in 11 small molecules, the gradients at In, Ga and Zn were on average 10 to 12% too small with the usual potentials, and 2 to 4% with semicore ones, which free the next s and p shells. With either they were about 4% too small at O, and 3% too large at H. In four cells of amorphous InGaZnO₄, semicore potentials raised In's by 10%, Ga's by 9% and Zn's by 4%. No value here is corrected for that. In five defects' cells with the usual potentials, a cutoff of 600 eV or four k-points moved an element's in r²SCAN by under 1% on average. No larger cell was tried, and no second code has repeated a film.", "lab_check": "Against seven measured couplings of Zn, Ga and O in crystalline oxides and hydroxides, r²SCAN's median miss was 20%, which misses our bar of 15%, LAK's 20% and HSE06's 18%. r²SCAN's were 20 to 26% too small at three Ga, 43% at the one Zn, and up to 17% too large at three O. With semicore potentials, which we tried afterwards, its median miss was 18%. We found none at In or H, or in a film.", "series": "Quadrupole couplings: added H atoms in amorphous In–Ga–Zn oxide (In:Ga:Zn = 2:1:1)", "cell": {"name": "cell 8, site 120", "atoms_with_no_defect": "In36 Ga18 Zn18 O99", "side_Å": 12.94, "film's_density_g/cm³": 6.1}, "charge": "−1", "hydrogen_is": "H on metal", "atoms_within_4_Å_of_the_defect_or_described_below,_by_their_numbers_in_this_cell,_xyz_in_Å": "H 171: 0.00 0.00 0.00; In 16: 1.37 -1.16 0.39; Ga 40: -0.91 1.53 0.65; O 143: -1.68 -0.09 1.64; O 76: -0.17 2.22 -1.09; O 162: 2.37 0.25 -1.05; Ga 45: -0.85 -1.65 -1.97; O 110: -0.22 -2.67 -0.57; O 120: 0.26 1.84 2.15; O 74: -0.67 0.10 -2.83; O 84: 2.49 0.00 1.81; O 90: -2.60 -1.33 -1.05; O 112: -2.74 1.47 -0.35; Ga 53: -2.71 -1.43 0.76; In 11: 1.21 1.20 -2.67; O 144: 0.71 -2.55 1.94; Zn 68: -0.71 -1.50 2.83; Ga 37: 2.08 1.80 2.10; In 7: -2.07 1.62 -2.27; O 129: 2.61 -2.54 -0.70; O 121: 0.76 -2.24 -2.92; O 138: -1.82 3.16 1.24; O 163: 2.43 2.95 0.66; Zn 70: 3.34 1.89 -0.80; O 137: -2.12 -2.85 1.82", "about_this_form": ["This form is a minimum in r²SCAN, but not in HSE06. Relaxing it in HSE06 in our DFT code led to another structure, with a move of 0.7 Å and a formation energy about 0.1 eV lower. All values here, HSE06's included, are at r²SCAN's structure.", "This form came from a search for H on metal, which usually isn't the lowest at this charge: in r²SCAN a hydroxyl beside a metal–metal bond is often lower.", "The film doesn't go back once this defect is undone, so its changes include a lasting rearrangement."], "nuclei": [{"nucleus": "²H of atom 171", "is": "an H on metal", "neighbours_(and_how_many_O_each_metal_has)": "In at 1.84 Å (5 O), Ga at 1.89 Å (5 O); nearest O at 2.35 and 2.48 Å", "C_Q_MHz": {"r²SCAN": 0.059, "LAK": 0.061, "HSE06": 0.062}, "η": {"r²SCAN": 0.23, "LAK": 0.23, "HSE06": 0.25}}, {"nucleus": "¹⁷O of atom 110", "is": "the most changed O within 4 Å", "neighbours_(and_how_many_O_each_metal_has)": "Ga at 1.84 Å (5 O), In at 2.11 Å (6 O), In at 2.30 Å (6 O), In at 2.39 Å (5 O)", "from_the_defect_Å": 2.74, "in_the_perfect_film": "Ga at 1.82 Å (5 O), In at 2.15 Å (6 O), In at 2.30 Å (6 O), In at 2.53 Å (6 O)", "moved_from_there_Å": 0.17, "in_the_perfect_film_in_r²SCAN": {"C_Q_MHz": -4.43, "η": 0.72}, "C_Q_MHz": {"r²SCAN": -4.14, "LAK": -3.91, "HSE06": -4.29}, "η": {"r²SCAN": 0.44, "LAK": 0.47, "HSE06": 0.41}}, {"nucleus": "¹¹⁵In of atom 16", "is": "the nearest metal to an H on metal", "neighbours": "O at 2.15, 2.15, 2.18, 2.25 and 2.39 Å; H at 1.84 Å; nearest metal Zn at 3.22 Å", "from_the_defect_Å": 1.84, "in_the_perfect_film": "O at 2.12, 2.20, 2.21, 2.22, 2.22 and 2.30 Å; nearest metal Ga at 3.30 Å", "moved_from_there_Å": 0.22, "in_the_perfect_film_in_r²SCAN": {"C_Q_MHz": -98, "η": 0.85}, "C_Q_MHz": {"r²SCAN": -122, "LAK": -124, "HSE06": -127}, "η": {"r²SCAN": 0.5, "LAK": 0.49, "HSE06": 0.51}}], "other_atoms_within_4_Å": {"columns": "the atom (and its neighbours), its distance from the defect in Å, C_Q in MHz in the perfect film in r²SCAN, the same here in r²SCAN, LAK and HSE06, and η here in r²SCAN", "rows": ["Ga 40 (5 O and 1 H, was 5 O) 1.89 11.2 6.7 6.8 6.8 0.50", "O 143 (Ga2Zn2, was InGa2) 2.35 5.37 -2.10 -2.02 -2.19 0.34", "O 76 (In3Ga) 2.48 3.46 3.47 3.26 3.66 0.58", "O 162 (In3Zn) 2.61 -3.02 2.34 2.27 2.37 0.47", "Ga 45 (5 O) 2.70 -21.6 20.6 20.7 21.3 0.78", "O 120 (InGa2) 2.84 6.13 5.78 5.43 5.99 0.33", "O 74 (In3Ga) 2.92 -2.04 -1.26 -1.27 1.26 0.95", "O 84 (In2Ga) 3.08 4.87 4.86 4.45 5.14 0.06", "O 90 (Ga2Zn, was Ga2Zn2) 3.10 -3.05 4.96 4.72 5.07 0.30", "O 112 (InGa2Zn) 3.13 -1.42 -2.24 -2.09 -2.35 0.66", "Ga 53 (4 O) 3.16 -13.2 -15.0 -15.0 -15.8 0.97", "In 11 (6 O) 3.16 53 78 78 82 0.14", "O 144 (In2Zn2) 3.28 -0.63 2.04 2.00 2.06 0.96", "Zn 68 (4 O) 3.28 36.4 29.2 30.0 29.6 0.74", "Ga 37 (4 O) 3.46 -25.4 -21.4 -21.5 -22.5 0.91", "In 7 (5 O) 3.47 -221 -181 -179 -192 0.10", "O 129 (In3Ga) 3.71 1.53 1.69 1.62 1.72 0.23", "O 121 (In2Ga) 3.76 4.60 4.46 4.10 4.71 0.75", "O 138 (InGa2Zn) 3.85 1.49 3.51 3.28 3.72 0.76", "O 163 (In2GaZn) 3.88 2.37 2.41 2.26 2.56 0.09", "Zn 70 (4 O) 3.92 -20.3 -22.0 -22.2 -23.1 0.87", "O 137 (In2GaZn) 3.99 -2.40 2.81 2.59 2.99 0.80"]}, "run_times": ["r²SCAN ground state, with core levels and field gradients, in VASP, 2 runs (171 to 172 atoms): 435 to 1,074 s each on 16 vCPUs (AMD EPYC, Intel Xeon).", "LAK ground state, with core levels and field gradients, in VASP (172 atoms): 612 s on 16 vCPUs (AMD EPYC).", "HSE06 ground state, with core levels and field gradients, in VASP (172 atoms): 2,804 s on 16 vCPUs (Intel Xeon)."]}